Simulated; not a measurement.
{"formula": "Sr3Mn2Cu2Sb4", "space_group": "P-3m1", "property": "magnetic ordering temperature, exchange couplings and magnons", "method": {"name": "r²SCAN linear response, with a classical Monte Carlo", "program": "The DFT code and UppASD 6.0.2", "known_error": "On insulators it came within a fifth of the measured ordering temperature for 10 of 16 in our first test, but within a quarter for only 3 of 11 in a second, where it gave 0.5 to 5 times the measured one."}, "notes": ["These values belong to the calculated collinear order, which may well not be the real one, and another order would have others.", "The spins are turned slightly, with all the electrons free to relax, and the energy is mapped on E = −Σ J e·e over pairs of unit vectors, so a positive J favours parallel spins.", "The response is on a k-mesh of 64 points, with 232 empty bands and a smearing of 0.05 eV.", "The model leaves out anisotropy, which can hold a collinear order against a small gain.", "The Curie–Weiss temperature is much rougher than an ordering temperature, and can have the wrong sign where couplings compete.", "A coupling's neighbours are the number of such pairs that an atom of its first site has, on average.", "With the same couplings, quantum spins S would have mean-field and Curie–Weiss temperatures (S + 1)/S times as large as these classical ones.", "For Cr, Mn, Fe and Ni, r²SCAN's couplings are about 1.1 to 1.7 times too strong (judging by Alaei et al., arXiv:2504.15764). Classical spins order too low, which partly hides that in the temperature.", "The values leave out spin–orbit coupling.", "The remaining notes are on the crystal's structure and ground state.", "r²SCAN+rVV10 can choose the wrong magnetic order, or give one to a crystal that really has none."], "caution": "Some of these results are doubtful; see the notes after them.", "structure": {"cell": {"a": 4.517, "c": 16.543}, "sites": [["Sr", "1a", 0, 0, 0], ["Sr", "2c", 0, 0, 0.2651], ["Mn", "2d", "1/3", "2/3", 0.4464], ["Cu", "2d", "1/3", "2/3", 0.8662], ["Sb", "2d", "1/3", "2/3", 0.1325], ["Sb", "2d", "1/3", "2/3", 0.61]], "relaxed_in": "r²SCAN+rVV10", "starting_structure": "a calculated one from the Alexandria database"}, "values": {"neel_temperature_K": null, "mean_field_temperature_K": null, "curie_weiss_temperature_K": -1170, "model_keeps_the_order": false, "magnon_bandwidth_meV": null, "mean_spins_with_what_they_induce_μB": {"Mn": 4.73}, "chief_couplings": [{"pair": "Mn–Mn", "distance_Å": 3.15, "neighbours": 3, "spins": "opposed", "J_meV": -63.4}, {"pair": "Mn–Mn", "distance_Å": 4.52, "neighbours": 6, "spins": "parallel", "J_meV": -16.6}, {"pair": "Mn–Mn", "distance_Å": 5.51, "neighbours": 3, "spins": "opposed", "J_meV": -4.2}]}, "ground_state": {"method": "r²SCAN+rVV10", "program": "dft", "energy_above_hull_meV_per_atom": 1, "magnetic_order": "antiferromagnetic"}, "notes_on_the_results": {"notes": ["In this calculation it is an insulator, with a gap of 0.11 eV. That is judged on a k-mesh, between whose points so narrow a gap may close.", "All of one atom's couplings add up to: Mn +105 meV. In such a sum each counts as positive where it favours this order. The model fades them out between 7 and 14 Å, and each sum is of the faded ones, though the chief couplings are given whole. In the model, parallel spins lie 204 meV per spin above this order, with the structure held.", "Cooled in UppASD, the model ends in a spiral or canted state, 2.4 meV per spin below this order. That gain is 4.3% of the cooled state's energy. In that state the Mn–Mn pairs at 3.15 Å that are opposed in this order have a mean cosine of −0.76, and the Mn–Mn pairs at 4.52 Å that are parallel in this order have a mean cosine of +0.36.", "In a classical Monte Carlo (UppASD) the cooled state orders at 19 K, against 426 K in mean field. Since that state isn't the collinear order that was calculated, neither of its temperatures is given as a value. Couplings from small turns may not hold so far from the calculated order, so they suggest only that turning some spins would lower it. In one direction its order has next to no stiffness, since its layers or chains are hardly coupled or since couplings cancel, and a lone layer or chain of such spins never quite orders. So the Monte Carlo's figure is only an estimate: the temperature at which the order spreads across the finite sample that was simulated, or across one of its layers. Whether and where the real crystal orders would depend on its anisotropy and on quantum fluctuations, which are left out.", "The remaining notes are on the crystal's structure and ground state.", "Calculated moments can open a gap as narrow as this crystal's in one that is really a metal, as r²SCAN's do in TaSe₂, though a real gap may also be wider."]}, "run_times": {"this_property": ["r²SCAN single point (22 atoms, 36 k-points, spin-polarised, light settings): 14 s on 4 vCPUs (Intel Xeon).", "r²SCAN single point with exchange couplings (22 atoms, 64 k-points, spin-polarised): 8.8 min on 16 vCPUs (Intel Xeon).", "UppASD, classical Heisenberg Monte Carlo temperature scan with the model's ground state (4 spins and 144 couplings per cell, supercells of some thousands of spins): 55 s on 16 vCPUs (AMD EPYC).", "Together these used 2.6 vCPU-hours."]}}